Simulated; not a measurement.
{"formula": "Pb5Zr3Ti2O15", "space_group": "Cmm2", "property": "dielectric response", "method": {"name": "r²SCAN perturbation theory, at 0 K", "program": "dft", "known_error": "In our tests of r²SCAN on salts of Pb or Bi, without spin–orbit coupling, no electronic permittivity under 10 was compared with a measurement."}, "notes": ["r²SCAN can greatly overstate the polar distortion of a salt of Pb or Bi, and the frequencies and the static permittivity may then be well off.", "The indices and the reflectance, at normal incidence, hold well below the gap and above the vibrations, and the polarisability is by Clausius and Mossotti's relation. A single permittivity is a mean over directions, and the single index and the reflectance follow from the mean electronic permittivity. The principal indices are listed lowest first, and the birefringence is their spread.", "Tensors have x along a and y in the plane of a and b, and a Born tensor is that of the atom at its site's listed position, with a row for each direction of the field. An element's sites are numbered in the structure's order.", "The listed frequencies are harmonic, at Γ and transverse, with each degenerate set given once, and a negative one is imaginary. Stability away from Γ wasn't calculated.", "The remaining notes are on the crystal's structure and ground state.", "The gap in r²SCAN is typically 20 to 30% too narrow, by our tests."], "values": {"static_permittivity": null, "electronic_permittivity": 5.76, "ionic_permittivity": null, "refractive_index": 2.4, "principal_refractive_indices": [2.355, 2.42, 2.421], "birefringence": 0.067, "reflectance_below_the_gap": 0.169, "electronic_polarisability_Å3_per_formula_unit": 51.0, "static_permittivity_tensor": null, "electronic_permittivity_tensor": [[5.86, 0, 0], [0, 5.86, 0], [0, 0, 5.54]], "born_charges_e": [{"site": "Pb1", "mean": 3.55, "tensor": [[3.93, 0, 0], [0, 3.85, 0], [0, 0, 2.85]]}, {"site": "Pb2", "mean": 3.5, "tensor": [[3.68, 0, 0], [0, 3.71, -0.03], [0, 0.18, 3.12]]}, {"site": "Pb3", "mean": 3.52, "tensor": [[3.81, 0, 0], [0, 3.8, 0.06], [0, -0.09, 2.95]]}, {"site": "Zr1", "mean": 5.66, "tensor": [[5.44, 0, 0], [0, 5.79, 0], [0, 0, 5.75]]}, {"site": "Zr2", "mean": 5.73, "tensor": [[5.64, 0, 0], [0, 5.76, -0.12], [0, -0.12, 5.8]]}, {"site": "Ti", "mean": 5.28, "tensor": [[5.55, 0, 0], [0, 5.3, 0.25], [0, 0.15, 4.98]]}, {"site": "O1", "mean": -3.0, "tensor": [[-2.39, 0, 0], [0, -2.22, 0], [0, 0, -4.39]]}, {"site": "O2", "mean": -3.06, "tensor": [[-3.76, 0.92, 0], [0.91, -3.37, 0], [0, 0, -2.06]]}, {"site": "O3", "mean": -3.02, "tensor": [[-2.38, 0, 0], [0, -2.29, 0.11], [0, 0.04, -4.38]]}, {"site": "O4", "mean": -2.66, "tensor": [[-1.82, 0, 0], [0, -1.97, -0.26], [0, -0.16, -4.21]]}, {"site": "O5", "mean": -3.09, "tensor": [[-3.63, -0.96, -0.05], [-0.96, -3.58, -0.16], [-0.11, -0.13, -2.06]]}, {"site": "O6", "mean": -3.11, "tensor": [[-3.47, 0.86, 0.02], [0.9, -3.75, 0.03], [0, 0.02, -2.09]]}], "infrared_active_frequencies_cm-1": [-48, -6, 36, 39, 44, 52, 58, 63, 74, 75, 77, 81, 95, 127, 131, 131, 151, 162, 185, 185, 186, 198, 199, 205, 206, 214, 225, 238, 252, 255, 262, 263, 272, 286, 292, 293, 294, 324, 325, 332, 357, 373, 415, 430, 448, 448, 457, 514, 516, 532, 535, 551, 552, 664, 682, 717, 736, 755, 779], "permittivity_that_each_adds": null, "other_optical_frequencies_cm-1": [-40, 47, 67, 104, 192, 223, 251, 267, 280, 303, 383, 510, 565], "highest_polar_longitudinal_frequency_cm-1": 790}, "measured": ["Measured on PbZr0.6Ti0.4O3 (alloy, R3m): refractive index 2.45 (film, at 800 nm, ellipsometry)."], "structure": {"cell": {"a": 5.692, "b": 28.484, "c": 4.302}, "sites": [["Pb", "2a", 0, 0, 0], ["Pb", "4e", 0, 0.2032, 0.0131], ["Pb", "4e", 0, 0.3966, 0.0047], ["Zr", "2b", 0, 0.5, 0.5668], ["Zr", "4e", 0, 0.1037, 0.5698], ["Ti", "4e", 0, 0.2977, 0.5634], ["O", "2b", 0, 0.5, 0.1096], ["O", "4c", 0.25, 0.25, 0.6586], ["O", "4e", 0, 0.1043, 0.1116], ["O", "4e", 0, 0.2967, 0.1571], ["O", "8f", 0.2369, 0.3457, 0.6532], ["O", "8f", 0.2477, 0.0516, 0.6505]], "relaxed_in": "r²SCAN", "starting_structure": "a calculated one from the Alexandria database"}, "ground_state": {"method": "r²SCAN", "program": "dft", "energy_above_hull_meV_per_atom": 31, "magnetic_order": "none"}, "notes_on_the_results": {"notes": ["The static permittivity is too unsure to count as a result. A vibration at Γ is imaginary, at 48i cm⁻¹, so in r²SCAN the crystal would distort, unless zero-point motion or heat holds it. The ions' response holds only at a minimum. Moving the atoms along the vibration at 48i cm⁻¹ would lower the space group to Cm. From the electrons and the real vibrations alone, the static permittivity would be 76.8 along a, 295 along b and 21.0 along c, with a mean of 131.", "The lowest optical vibration's kinetic energy is 57% Pb and 38% O, and the highest one's 98% O.", "By site, the lowest vibration's kinetic energy is 52% Pb1, 19% O6 and 13% O1."]}, "run_times": {"this_property": ["r²SCAN DFPT Γ-point phonons, permittivity and Born charges with their ground state (25 atoms, 30 k-points, further k-points of its own for the field's response): 2.6 min on 16 vCPUs (AMD EPYC)."]}}